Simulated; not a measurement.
{"formula": "Cs2Sm2USe6", "space_group": "C2/m", "property": "magnetic ground state among collinear orders", "method": {"name": "r²SCAN+rVV10", "program": "our DFT code", "known_error": "On compounds of Ce, Yb and the actinides in our tests, it told rightly whether a magnet has a net moment or is an antiferromagnet in 29 of 41, and gave moments to 30 of 43 that have no magnetic order. Its competing phases and elements may have used any of our builds. Put on one zero, their energies agreed within 0.13 meV per atom in nine of ten, but about one magnetic run in fifty ended in another state."}, "notes": ["The moments are spins alone, and a site's is that within a sphere whose radius is about 0.4 of its atom's shortest bond.", "The values with spin–orbit coupling rest on a further run, with no atom moved and the spins started along c. All the others leave it out. That run, and the one without it on the same k-points, are VASP's in r²SCAN, since our DFT code can't add it with our PAW files that hold 4f electrons in the core. VASP's hold them there too. A small change in an actinide's spin doesn't show that the coupling matters little.", "Sm is calculated as trivalent, with its 4f electrons held in the core, so their moment and levels are left out. Its PAW file is pslibrary's, regenerated with an added f projector that was set by agreement with VASP.", "Sm's empty 4f level may really lie below the conduction band, and narrow the gap.", "A partly filled 5f shell has several states in r²SCAN, and a calculation can end in one that is up to 0.1 eV per atom above the lowest, with another gap and another ranking of the magnetic orders.", "The moments on uranium are the spins alone, without the orbital moment, which opposes the spin and is usually as large or larger. The real moments on uranium, and their order, may be quite different, or they may vanish.", "r²SCAN puts the filled 5f levels of uranium too high and the empty ones too low, so the real gap may be much wider than r²SCAN's.", "The ground state's values with spin–orbit coupling are our DFT code's without it, plus the changes that VASP finds in r²SCAN, since our DFT code can't add it with our PAW files that hold 4f electrons in the core.", "The nearest spins form triangles, whose three spins can't all be opposed. So a non-collinear order, which this search leaves out, may be lower."], "caution": "Some of these results are doubtful; see the notes after them.", "structure": {"cell": {"a": 7.299, "b": 12.629, "c": 8.842, "beta": 106.29}, "sites": [["Cs", "4g", 0, 0.1689, 0], ["Sm", "4h", 0, 0.3332, 0.5], ["U", "2c", 0, 0, 0.5], ["Se", "4i", 0.2617, 0, 0.3141], ["Se", "8j", 0.2265, 0.1626, 0.6867]], "relaxed_in": "r²SCAN+rVV10", "starting_structure": "a calculated one from the Alexandria database"}, "values": {"magnetic_order_without_4f_moments": "antiferromagnetic", "kind_of_order_is_decided_in_this_method": false, "net_moment_without_4f_moments_μB_per_formula_unit": 0.0, "site_moments_without_4f_moments_μB": {"U": [1.98, -1.98]}, "with_spin_orbit": {"sizes_of_spin_moments_without_4f_moments_μB": {"U": 1.88}}, "without_it_on_the_same_k_points": {"sizes_of_spin_moments_without_4f_moments_μB": {"U": 1.98}}, "list_of_orders": [{"order": "the ground state's order (spins opposed in 2/3 of the U–U pairs at 7.30 Å and all at 8.84 Å)", "energy_meV_per_magnetic_atom": -0.5}, {"order": "spins opposed in 2/3 of the U–U pairs at 7.30 Å and none at 8.84 Å", "energy_meV_per_magnetic_atom": -0.5}, {"order": "parallel spins", "energy_meV_per_magnetic_atom": 0}, {"order": "spins opposed in none of the U–U pairs at 7.30 Å and all at 8.84 Å", "energy_meV_per_magnetic_atom": 0.0}]}, "ground_state": {"method": "r²SCAN+rVV10", "program": "our DFT code", "energy_above_hull_meV_per_atom": 1}, "notes_on_the_results": {"notes": ["By their coarse meshes of k-points, the list's energies can be several meV off.", "The magnetic order is undecided, since the lowest states are too close to rank with confidence. One of them has a net moment of 2.0 μB per formula unit, and the values are for another. Spins are opposed in 2/3 of the U–U pairs at 7.30 Å and in all at 8.84 Å. The spins form alternating (1 1 −1) layers, 5.7 Å apart. With its spins parallel, the net moment is 2.00 μB per formula unit, which counts the spin outside the spheres too. The spins lie 7.3 Å or more apart and hardly couple, so they would be paramagnetic at all but the lowest temperatures.", "This is the lowest state found from seven collinear starts. The list's distances and energies, per U, are from rougher runs with fewer k-points, on the structure relaxed from parallel spins. With the full k-points, and relaxed only where that promised a gain, this state lies 0.6 meV per U below parallel spins. Relaxing this order promised next to no gain, so its structure is the one to which the parallel start relaxed. The gap depends on the order: in r²SCAN+rVV10 and on the same k-points, another state, with a net moment of 2.0 μB per formula unit, has a gap that is 0.06 eV narrower. The list leaves out the state without moments, which lies at +1072."]}}